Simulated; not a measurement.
{"formula": "Cr2C", "space_group": "P-31m", "property": "magnetic moments under pressure", "method": {"name": "r²SCAN, from cells of slightly less and more volume with the shape and atoms relaxed, at 0 K", "program": "dft", "known_error": "In our tests of r²SCAN on three strongly magnetic metals, the net moment's fall with pressure was within 12% of the measured one in two of them, but three times too small in YFe₂, and in 29 crystals whose d ln m/d ln V was 1 or more, another meta-GGA found no magnetic order in half, and typically differed by a factor of two in the rest."}, "notes": ["r²SCAN can give V, Cr or Mn moments that are too large, or that the real metal lacks, and may then make it far too soft. In one test, on ten metals in which a third or more of the atoms were of those elements and had at least 1 μB, three bulk moduli were 24 to 43% below the measured ones, and the rest within 18%.", "The remaining notes are on the crystal's structure and ground state.", "r²SCAN puts the magnetic metals Cr, Fe and Co too low in energy beside many of their compounds, so one that has been made can seem unstable, most of all where that element is among its competing phases.", "r²SCAN can give a metal moments that are too large, or that the real one lacks, and can choose the wrong order."], "caution": "The crystal's structure or ground state is in some doubt; see the notes after the results.", "structure": {"cell": {"a": 4.916, "c": 4.487}, "sites": [["Cr", "6k", 0.3491, 0, 0.2347], ["C", "1a", 0, 0, 0], ["C", "2d", "1/3", "2/3", 0.5]], "relaxed_in": "r²SCAN", "starting_structure": "a calculated one from the Alexandria database"}, "values": {"log_moment_slope_with_log_volume": 2.73, "hydrostatic_bulk_modulus_GPa": 155}, "ground_state": {"method": "r²SCAN", "program": "dft", "energy_above_hull_meV_per_atom": 21, "magnetic_order": "antiferromagnetic"}, "notes_on_the_results": {"notes": ["With 2% less and more volume (steps of 0.02 in ln V), and the shape and atoms relaxed, in the same magnetic order, the pressure changes by +3.21 and −3.00 GPa, which is a bulk modulus of 155 GPa. Each 1% of volume changes a by 0.31% and c by 0.38%.", "The integral of the spin density's size, which is 1.48 μB per atom, changes by −5.70% when squeezed and by +5.21% when stretched, so d ln m/d ln V is 2.73.", "The remaining notes are on the crystal's structure and ground state.", "Another structure of this formula, one built by analogy with a form of V₂C, in space group Pbcn, lies 16 meV per atom below the crystal.", "A non-collinear magnetic order, of which none was calculated, is likely to be lower.", "In its magnetic order, a distortion strains the crystal by up to 1.2% and shifts atoms by up to 0.02 Å, which is averaged out in the structure that is given."]}, "run_times": {"this_property": ["r²SCAN relaxation in a fixed cell, 7 runs (9 atoms, 1,000 k-points, spin-polarised): from 32 s (2 steps) to 75 s (5 steps) on 16 vCPUs (AMD EPYC), summing to 6.4 min."]}}